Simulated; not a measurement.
{"formula": "TiFeRhGa", "space_group": "F-43m", "property": "relaxed structure and formation energy", "method": {"name": "r²SCAN", "program": "dft", "known_error": "On magnetic metals in our tests, it missed measured formation enthalpies by 0.08 eV per atom and volumes by 2% on average. Its competing phases and elements may have used one too. Put on one zero, their energies agreed within 0.13 meV per atom in nine of ten, but about one magnetic run in fifty ended in another state."}, "notes": ["A learned potential took the relaxation's first steps, and DFT finished it. No distortion of lower symmetry was looked for, except any that an order of spins or orbitals brings, so the crystal may be unstable against one.", "The hull is built from a list of measured and predicted phases of these elements, in the same method. Most of those were relaxed by a learned potential and then loosely by DFT, which in a few left the potential's cell as it was.", "In our tests the cohesive energies of 22 transition metals missed by 0.4 eV per atom on average, and a compound carries its elements' errors in proportion.", "Our list of phases has no other structure of this formula, so none was compared.", "r²SCAN puts the magnetic metals Cr, Fe and Co too low in energy beside many of their compounds, so one that has been made can seem unstable, most of all where that element is among its competing phases. In our tests, the formation energies of CoSb, Co₂P, Zr₂Co, HfCo₂, FeGe, FeSi and Cr₃Si lay about 0.1 to 0.2 eV per atom above measured ones, but those of Pt's alloys with Cr or Fe (CrPt₃, FePt, FePt₃ and Fe₃Pt) lay about as far below.", "r²SCAN can give a metal moments that are too large, or that the real one lacks, and can choose the wrong order."], "caution": "Some of these results are doubtful; see the notes after them.", "structure": {"cell": {"a": 5.943}, "sites": [["Ti", "4a", 0, 0, 0], ["Fe", "4c", 0.25, 0.25, 0.25], ["Rh", "4d", 0.75, 0.75, 0.75], ["Ga", "4b", 0.5, 0.5, 0.5]], "relaxed_in": "r²SCAN", "before_relaxation": {"source": "a calculated one from the Open Quantum Materials Database", "space_group": "F-43m", "cell": {"a": 5.965}, "sites": [["Ti", "4a", 0, 0, 0], ["Fe", "4c", 0.25, 0.25, 0.25], ["Rh", "4d", 0.75, 0.75, 0.75], ["Ga", "4b", 0.5, 0.5, 0.5]]}}, "values": {"formation_energy_eV_per_atom": -0.597, "energy_above_hull_meV_per_atom": 24, "cohesive_energy_eV_per_atom": 5.0, "band_gap_eV": 0.0, "states_at_fermi_level_per_eV_per_atom": 0.05, "unenhanced_sommerfeld_coefficient_mJ_per_K2_per_mol_of_atoms": 0.12, "density_g_per_cm3": 8.74, "volume_Å3_per_atom": 13.12, "magnetic_order": "antiferromagnetic", "kind_of_order_is_decided_in_this_method": true, "net_moment_μB_per_formula_unit": 0.0, "dimensions_of_bonding": 3, "is_polar": false, "nearest_neighbours_Å": {"Fe–Ga": 2.57, "Ti–Fe": 2.57, "Ti–Rh": 2.57}, "neighbours": {"Ti": "4 Rh at 2.57 Å, 4 Fe at 2.57 Å and 6 Ga at 2.97 Å", "Fe": "4 Ti at 2.57 Å, 4 Ga at 2.57 Å and 6 Rh at 2.97 Å", "Rh": "4 Ti at 2.57 Å, 4 Ga at 2.57 Å and 6 Fe at 2.97 Å", "Ga": "4 Fe at 2.57 Å, 4 Rh at 2.57 Å and 6 Ti at 2.97 Å"}, "lowest_mixture_of_other_formulas": [{"formula": "Rh2TiGa", "space_group": "I4/mmm", "share_of_atoms": 0.5, "formation_energy_eV_per_atom": -0.951, "structure_is_from": "OQMD"}, {"formula": "Ti2Fe3Ga", "space_group": "P6_3/mmc", "share_of_atoms": 0.292, "formation_energy_eV_per_atom": -0.316, "structure_is_by_analogy": true}, {"formula": "Fe3Ga", "space_group": "Pm-3m", "share_of_atoms": 0.139, "formation_energy_eV_per_atom": -0.126, "structure_is_from": "the Materials Project"}, {"formula": "Ti2Ga3", "space_group": "P4/m", "share_of_atoms": 0.069, "formation_energy_eV_per_atom": -0.507, "structure_is_from": "the Materials Project"}], "energy_above_that_mixture_meV_per_atom": 24}, "notes_on_the_results": {"notes": ["The states at the Fermi level are averaged over about 0.1 eV. Its bands overlap so little that this average may be what gives it most of them, so they and the Sommerfeld coefficient are only rough.", "The formation energy is relative to ω-Ti (lower in r²SCAN than its usual form), ferromagnetic bcc Fe, fcc Rh and α-Ga.", "Any gap is under 0.05 eV, as the valence and conduction bands touch or nearly do."]}, "run_times": {"relaxation_and_ground_state": ["The learned potential PET-OMat, first guess at the structure, which DFT may not use (4 atoms): 9 s on 4 vCPUs (Intel Xeon).", "r²SCAN single point, 6 runs: from 3 s (4 atoms, 9×9×9 k-mesh, light settings) to 37 s (8 atoms, 864 k-points, spin-polarised) on 4 vCPUs (AMD EPYC), summing to 80 s.", "r²SCAN relaxation, 7 runs (4 atoms): from 8 s (9×9×9 k-mesh, spin-polarised, 4 steps) to 17 s (9×9×9 k-mesh, spin-polarised, 8 steps) on 4 vCPUs (AMD EPYC), summing to 74 s.", "r²SCAN relaxation, 3 runs (8 atoms, spin-polarised): from 10 s (392 k-points, 7 steps) to 23 s (288 k-points, 8 steps) on 16 vCPUs (AMD EPYC), summing to 53 s.", "r²SCAN single point, 2 runs (spin-polarised, light settings): 6 s (4 atoms, 8×8×8 k-mesh) and 31 s (8 atoms, 256 k-points) on 4 vCPUs (AMD EPYC).", "r²SCAN single point with band energies, 3 runs (8 atoms, 864 k-points, spin-polarised): from 20 s (bands at 19 k-points) to 48 s (bands at 663 k-points) on 16 vCPUs (AMD EPYC), summing to 96 s.", "Together these used 53 vCPU-minutes."]}}